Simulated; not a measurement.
{"formula": "Ba3SrCa2Te6", "space_group": "C2/m", "property": "Seebeck coefficient against doping and temperature", "of": {"carriers": "holes"}, "method": {"name": "Boltzmann equation at a constant relaxation time, on r²SCAN's bands with spin–orbit coupling and without rVV10", "program": "The DFT code and BoltzTraP2 26.3.1", "known_error": "In our only tests with gaps over 1 eV in r²SCAN, on three oxides and TiCoSb, whose gaps reach 2.2 eV, it fell short of all 14 measured coefficients, typically by a third. Our checks add no k-points between the lines that a note describes, so a value can occasionally be off by several times what they show, above all where many bands cross near an edge, as in a supercell."}, "notes": ["Each mass is that of one parabolic band with as many holes and the same conductivity or Seebeck coefficient.", "The values without an axis are for grains of all orientations side by side. In so low a symmetry the axes are the conductivity's principal ones, which are found anew at each doping and temperature.", "While one sign of carrier conducts, the coefficient depends on how the relaxation time changes with energy, and not on its length. The second set of values has scattering in proportion to the density of states, which in doped crystals missed measurements by more, nearly always falling short, and sometimes had the wrong sign.", "The highest power factor is sought among the dopings of 10¹⁷ to 10²¹ per cm³ that give the coefficient the carriers' own sign, and leave the Fermi level within 0.5 eV of the gap.", "Doping only moves the Fermi level in the static crystal's bands, which is crude at 10²¹ per cm³. Phonon drag and polarons are left out, and whether the crystal can be so doped or so heated isn't calculated.", "The remaining notes are on the crystal's structure and ground state.", "The gap in r²SCAN+rVV10 is typically 20 to 30% too narrow, by our tests.", "With spin–orbit coupling a gap in r²SCAN+rVV10 is usually too narrow, so it needn't be nearer the real one than the gap without."], "values": {"net_doping_per_cm3": [1e+18, 1e+19, 1e+20, 1e+21], "seebeck_coefficient_microvolt_per_K": {"300 K": [448, 261, 108, 28], "600 K": [559, 362, 181, 56], "900 K": [619, 422, 232, 83]}, "seebeck_coefficient_with_scattering_by_density_of_states_microvolt_per_K": {"300 K": [356, 177, 63, 1], "600 K": [478, 284, 118, 7], "900 K": [541, 345, 162, 19]}, "seebeck_coefficient_by_axis_microvolt_per_K": {"best conducting": {"300 K": [432, 247, 106, 28], "600 K": [552, 357, 179, 56], "900 K": [617, 420, 231, 89]}, "second": {"300 K": [458, 268, 108, 30], "600 K": [561, 365, 182, 60], "900 K": [622, 425, 234, 83]}, "third": {"300 K": [458, 269, 109, 27], "600 K": [562, 366, 181, 52], "900 K": [618, 420, 230, 77]}}, "conductivity_over_relaxation_time_1e18_per_ohm_m_s": {"300 K": [0.051, 0.5, 4.7, 33], "600 K": [0.046, 0.46, 4.4, 32], "900 K": [0.041, 0.41, 4.0, 29]}, "conductivity_over_relaxation_time_by_axis_1e18_per_ohm_m_s": {"best conducting": {"300 K": [0.057, 0.55, 4.7, 35], "600 K": [0.048, 0.47, 4.4, 32], "900 K": [0.042, 0.42, 4.0, 30]}, "second": {"300 K": [0.048, 0.48, 4.7, 33], "600 K": [0.045, 0.45, 4.4, 32], "900 K": [0.041, 0.41, 4.0, 30]}, "third": {"300 K": [0.047, 0.47, 4.7, 32], "600 K": [0.045, 0.45, 4.3, 30], "900 K": [0.041, 0.41, 3.9, 28]}}, "undoped_seebeck_coefficient_microvolt_per_K": {"900 K": -288}, "undoped_seebeck_coefficient_with_scattering_by_density_of_states_microvolt_per_K": {"900 K": -184}, "undoped_seebeck_coefficient_by_axis_microvolt_per_K": {"best conducting": {"900 K": -288}, "second": {"900 K": -291}, "third": {"900 K": -286}}, "undoped_conductivity_over_relaxation_time_1e18_per_ohm_m_s": {"900 K": 0.00034}, "undoped_conductivity_over_relaxation_time_by_axis_1e18_per_ohm_m_s": {"best conducting": {"900 K": 0.00034}, "second": {"900 K": 0.00034}, "third": {"900 K": 0.00033}}, "undoped_carriers_of_each_sign_per_cm3": {"900 K": 3100000000000000.0}, "fermi_level_below_the_valence_band_top_eV": {"300 K": [-0.06, 0.0, 0.1, 0.37], "600 K": [-0.19, -0.07, 0.08, 0.35], "900 K": [-0.35, -0.17, 0.03, 0.33]}, "conductivity_mass_in_electron_masses": {"300 K": [0.55, 0.57, 0.6, 0.84], "600 K": [0.61, 0.62, 0.65, 0.89], "900 K": [0.68, 0.69, 0.71, 0.97]}, "seebeck_mass_in_electron_masses": {"300 K": [0.7, 0.74, 0.85, 0.94], "600 K": [0.83, 0.84, 0.87, 0.95], "900 K": [0.88, 0.88, 0.9, 0.97]}, "highest_power_factor_over_relaxation_time_1e10_W_per_m_K2_s": {"300 K": 5.5, "600 K": 15, "900 K": 25}, "doping_at_that_power_factor_per_cm3": {"300 K": 8e+19, "600 K": 2e+20, "900 K": 3e+20}, "seebeck_coefficient_at_that_power_factor_microvolt_per_K": {"300 K": 123, "600 K": 135, "900 K": 149}, "gap_of_these_bands_eV": 1.62}, "structure": {"cell": {"a": 20.774, "b": 4.76, "c": 9.539, "beta": 103.43}, "sites": [["Ba", "2a", 0, 0, 0], ["Ba", "4i", 0.3341, 0, 0.6678], ["Sr", "2c", 0, 0, 0.5], ["Ca", "4i", 0.3321, 0, 0.165], ["Te", "4i", 0.1645, 0, 0.5994], ["Te", "4i", 0.1722, 0, 0.0693], ["Te", "4i", 0.4934, 0, 0.2552]], "relaxed_in": "r²SCAN+rVV10", "starting_structure": "a calculated one from the Alexandria database"}, "ground_state": {"method": "r²SCAN+rVV10", "program": "dft", "energy_above_hull_meV_per_atom": 23, "magnetic_order": "none"}, "notes_on_the_results": {"notes": ["The bands have a gap of 1.62 eV, against a gap of 1.87 eV without spin–orbit coupling.", "Within 0.3 eV of their top, the valence bands have maxima at Γ (one valley) and at Γ (one valley, 0.04 eV lower).", "The sums count the calculated bands' states within 1.2 eV of the band edges, with BoltzTraP2's limit on the Fermi function's argument (fd._FD_XMAX) set to 60. For the second set, our script finds the mean squared velocity at each energy in bins of 0.005 meV, on up to eight randomly shifted k-meshes.", "BoltzTraP2 interpolated the bands from 1,464 k-points that symmetry leaves distinct, and misses further points near the edges by about 1 meV. The crystal's lattice planes lie up to 10.1 Å apart, so each k-point near a band edge was put on a line of 16 across the zone, at right angles to those planes. As a check, the sums were repeated with lines of half as many, and with a Fourier series that is smoother from one line to the next, each time with other random shifts. That changes the given tables of Seebeck coefficients and conductivities by 4% or less, with a coefficient's size taken as at least 86 μV/K and at most 500.", "The undoped values hang on the gap, and the coefficient above all on the assumption that electrons and holes have the same relaxation time. At 900 K they hold only for a perfect crystal, since a real one's defects can outnumber so few carriers. At 300 and 600 K so few carriers cross the gap that they aren't given."]}, "run_times": {"this_property": ["r²SCAN single point, 2 runs (12 atoms): 13 s (24 k-points) and 35 s (96 k-points) on 4 vCPUs (AMD EPYC).", "r²SCAN single point with band energies, 2 runs (12 atoms, 24 k-points): 13 s (bands at 74 k-points) and 13 s (bands at 44 k-points) on 16 vCPUs (AMD EPYC).", "r²SCAN single point with band energies (12 atoms, 24 k-points, bands at 11 k-points): 13 s on 4 vCPUs (AMD EPYC).", "r²SCAN+SOC single point with band energies, 4 runs (12 atoms, 24 k-points): from 46 s (bands at 33 k-points) to 3.5 min (bands at 125 k-points) on 16 vCPUs (Intel Xeon), summing to 8.9 min.", "r²SCAN+SOC single point with band energies, 5 runs (12 atoms, 24 k-points): from 2.7 min (bands at 213 k-points) to 9.8 min (bands at 214 k-points) on 16 vCPUs (Intel Xeon), summing to 25 min.", "BoltzTraP2, band interpolation and Boltzmann transport, 3 runs (12 atoms, 13 bands): from 17 s (740 irreducible k-points) to 24 s (1,464 irreducible k-points) on 4 vCPUs (AMD EPYC), summing to 63 s.", "BoltzTraP2, band interpolation and search for valleys (12 atoms, 13 bands, 402 irreducible k-points): 3 s on 4 vCPUs (AMD EPYC).", "Together these used 9.4 vCPU-hours."]}}